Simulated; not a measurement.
{"film": "amorphous InGaZnO₄ of low density (5.53 g/cm³)", "defect": "one H in an oxygen vacancy", "method": "Plane-wave PAW DFT in VASP 6.6.1, with the potentials In_d, Ga_d_GW, Zn, O and H, at 450 eV, in a periodic amorphous cell of about 72 metal atoms, made self-consistent at the one k-point (¼, ¼, ¼). Each run begins with a rough one in PBEsol, which in a charged cell gives a BRMIX warning, as it starts from neutral atoms. Every run is a single point at a structure that r²SCAN relaxed in our DFT code, in a cell that a learned potential had quenched. A defect's structure is a minimum from a search about one site. It needn't be the lowest there, nor its charge the stable one. The cell has one defect for about 100 O, and a uniform background cancels any charge. Its O are matched to the perfect film's by the least movement, which also names any vacant site, and a distance from the defect is from the nearest of that site and its H. r²SCAN and LAK are meta-GGAs, and HSE06 is a screened hybrid. A shift is a core electron's binding energy, as XPS sees it, less its element's mean in the perfect cell. An initial-state shift has no hole, and is that of the depth of r²SCAN's 1s level, for the metals too. A shift with the hole comes from the cost in total energy of taking an electron from one atom's O 1s, In 3d, Ga 2p or Zn 2p shell and out of the cell, while the valence electrons relax, without spin, and the atoms and the other core electrons are held. That cost less the 1s level's depth is set against its mean over eight O, or two atoms of that metal, drawn at random from the perfect cell, and the difference is added to the initial-state shift. A defect's cell is aligned with the perfect one on the levels of the half of the atoms that lie furthest from the defect. The atoms described are any hydroxyl's O, the nearest metal to any H on metal and, where electrons are trapped, the nearby metal or pair of metals whose spheres gain most s electrons in r²SCAN. Beside an H, those must also match the metals that hold the electrons in our DFT code. If that leaves no O or no metal, the most changed one is added, which is that within 4 Å whose 1s level the defect moves most, up or down. In, Ga and Zn count as bonded to O within 2.65, 2.35 and 2.5 Å, and to H within 2.45, 2.2 and 2.25, and H to O within 1.3.", "film's_making": "The film is modelled by 8 cubic, periodic and stoichiometric cells of 168 atoms, with no surface and no hydrogen of their own. A learned potential cooled each from a melt, at 10 K/ps from 1,900 to 700 K, in a swollen box that it then released, which left it less dense, with wider voids. r²SCAN relaxed the cells to zero pressure, though a cube keeps a shear stress of about 1 GPa, and aged them: it put a vacancy (neutral, and +2) or a proton at each O, or a hydride beside each metal atom, relaxed, undid that and relaxed again, and kept any form that was over 0.04 eV lower with no O–O or metal–metal bond. A wider search can still find lower ones. A sputtered or ALD film isn't made so, and its structure may differ.", "known_errors": "An initial-state shift can have the wrong sign beside a defect: in our first 450 or so defects, r²SCAN's hole added 0.4 to 1.0 eV at a hydroxyl, and took 0.3 to 1.0 eV from a metal with trapped electrons, 0.2 ± 0.1 from a hydride's metal and 0.1 ± 0.2 from an O beside a vacancy. Beside a charged defect that was alone, with no free carriers, the shifts would be roughly 0.2 eV higher for each positive charge and lower for each negative one, which can be 100% of them, and that isn't added. The few drawn atoms leave the zero of the shifts with a hole unsure by about 0.04 eV, or 8% of a shift of 0.5 eV. In five defects' cells, a cutoff of 600 eV or four k-points moved r²SCAN's shifts by at most 0.01 eV, or 2% of their mean size. Between gases, such shifts were within about 5% of those of PySCF with all electrons, though each metal had only two or three gases. No larger cell was tried, and no second code has repeated a film.", "lab_check": "Against hydroxyls' measured O 1s shifts in eight crystalline hydroxides and oxyhydroxides, r²SCAN's were 14% (0.16 eV) off on average, mostly too small, which passes our bar of 25%. LAK's and HSE06's were 12% off. In amorphous InGaZnO₄, ZnGa₂O₄ and ZnAl₂O₄, seven separations of O 1s from a metal's line, less the same in that metal's own oxide, were 92% (0.23 eV) off in r²SCAN, which misses that bar, though the sources themselves scatter by 0.1 to 0.3 eV. The shifts of metal–metal bonds in GaSe and InSe had the right sign and were 33% too small, but are too few for a test. No shift at a vacancy or a hydride was checked.", "series": "XPS shifts: single H atoms in oxygen vacancies in amorphous InGaZnO₄ of low density (5.53 g/cm³)", "cell": {"name": "cell 2, site 81, from a later search", "atoms_with_no_defect": "In24 Ga24 Zn24 O96", "side_Å": 12.94, "film's_density_g/cm³": 5.53}, "charge": "−1", "hydrogen_is": "H on metal", "metals_about_the_vacant_site_in_the_perfect_film": "In2Ga", "atoms_within_4_Å_of_the_defect_or_described_below,_by_their_numbers_in_this_cell,_xyz_in_Å": "the vacant site: 0.23 1.06 -1.94; H 167: 0.00 0.00 0.00; In 6: -0.01 1.73 -3.20; Zn 62: -1.02 1.10 0.84; In 15: -1.11 -0.29 -1.58; O 94: -0.80 -2.24 -0.57; O 129: 2.18 1.14 0.06; Zn 50: 1.63 0.21 1.97; O 138: -0.11 0.81 2.51; O 123: -2.45 0.90 -0.42; O 136: -1.30 3.37 -2.74; Ga 35: 1.45 2.85 0.03; O 93: -0.45 -1.57 -3.27; O 86: 1.53 3.00 -3.88; O 77: -0.36 3.01 0.47; O 91: 2.10 -1.36 -2.52; Ga 39: 1.12 -1.05 -4.09; In 18: 0.23 -2.90 1.35; O 107: 1.74 -1.69 2.11; In 3: 3.22 -0.16 -1.23; O 151: -2.02 1.31 -4.40; Zn 67: 0.81 -2.70 -1.81; O 122: 0.97 0.41 -5.16; O 163: 1.78 4.08 -1.28; In 14: -1.65 4.27 -0.87; O 108: -1.55 -2.71 2.39; Ga 41: -2.95 2.87 -3.39", "about_this_form": ["In r²SCAN this form's highest filled level lies over the conduction edge or within 0.3 eV of it, so in a larger cell the band may take its electrons.", "Its H is bonded as at charge +1, and metals nearby trap the two further electrons. Except in Ga-rich films with no In, such forms nearly always lie over their site's form at +1 in HSE06, even with the Fermi level at the conduction edge."], "atoms": [{"line": "O 1s of atom 123", "is": "the most changed O within 4 Å", "neighbours_(and_how_many_O_each_metal_has)": "Zn at 1.92 Å (3 O), In at 2.07 Å (6 O), In at 2.14 Å (4 O)", "from_the_defect_Å": 2.65, "in_the_perfect_film": "Zn at 1.87 Å (4 O), In at 2.06 Å (5 O), In at 2.13 Å (6 O)", "moved_from_there_Å": 0.1, "initial-state_shift_in_r²SCAN_eV": -0.66, "of_which_the_change_from_the_perfect_film_eV": -0.67, "shift_with_the_hole_eV": {"r²SCAN": -1.0, "LAK": -1.01, "HSE06": -1.06}}, {"line": "Zn 2p of atom 62", "is": "the nearest metal to an H on metal", "neighbours": "O at 1.92, 1.92 and 2.06 Å; H at 1.72 Å; nearest metal In at 2.80 Å", "from_the_defect_Å": 1.72, "in_the_perfect_film": "O at 1.87, 1.91, 2.05 and 2.31 Å; nearest metal Ga at 2.75 Å", "moved_from_there_Å": 0.55, "initial-state_shift_in_r²SCAN_eV": 0.07, "of_which_the_change_from_the_perfect_film_eV": -0.47, "shift_with_the_hole_eV": {"r²SCAN": -0.28, "LAK": -0.33, "HSE06": -0.31}}, {"line": "In 3d of atom 6", "is": "a metal with a share of the trapped electrons", "neighbours": "O at 2.11, 2.13, 2.38 and 2.56 Å; nearest metal In at 2.81 Å", "from_the_defect_Å": 1.45, "in_the_perfect_film": "O at 2.06, 2.11, 2.11, 2.17, 2.26 and 2.60 Å; nearest metal Ga at 3.02 Å", "moved_from_there_Å": 0.65, "s_electrons_gained_in_r²SCAN": 0.22, "initial-state_shift_in_r²SCAN_eV": -0.03, "of_which_the_change_from_the_perfect_film_eV": 0.15, "shift_with_the_hole_eV": {"r²SCAN": -0.58, "LAK": -0.6, "HSE06": -0.62}}, {"line": "In 3d of atom 15", "is": "a metal with a share of the trapped electrons", "neighbours": "O at 2.14, 2.21, 2.22 and 2.36 Å; H at 1.96 Å; nearest metal Zn at 2.80 Å", "from_the_defect_Å": 1.93, "in_the_perfect_film": "O at 2.06, 2.10, 2.11, 2.17 and 2.23 Å; nearest metal Zn at 3.05 Å", "moved_from_there_Å": 0.21, "s_electrons_gained_in_r²SCAN": 0.06, "initial-state_shift_in_r²SCAN_eV": 0.09, "of_which_the_change_from_the_perfect_film_eV": -0.18, "shift_with_the_hole_eV": {"r²SCAN": -0.43, "LAK": -0.5, "HSE06": -0.47}}], "other_atoms_within_4_Å": {"columns": "the atom (and its neighbours), its distance from the defect in Å, its initial-state shift in r²SCAN, and the change in that from the perfect film, in eV", "rows": ["O 94 (In2GaZn) 2.45 -0.09 -0.59", "O 129 (InGaZn2) 2.47 0.09 -0.10", "Zn 50 (4 O) 2.56 -0.56 0.07", "O 138 (GaZn2) 2.64 -0.43 -0.37", "O 136 (In2Ga) 2.88 -0.59 -0.14", "Ga 35 (4 O) 2.93 0.01 0.04", "O 93 (InGaZn2) 3.02 -0.41 -0.34", "O 86 (In2Ga) 3.04 -0.37 0.01", "O 77 (InGaZn2) 3.07 0.43 -0.06", "O 91 (InGaZn, was InGaZn2) 3.11 -0.07 -0.22", "Ga 39 (4 O) 3.14 -0.18 -0.13", "In 18 (6 O) 3.21 -0.17 -0.07", "O 107 (In2Zn) 3.21 -0.54 -0.05", "In 3 (5 O) 3.30 0.03 -0.02", "O 151 (In2Ga2) 3.35 -0.20 -0.32", "Zn 67 (5 O) 3.35 -0.31 -0.25", "O 122 (In2GaZn, was InGaZn) 3.37 -0.21 -0.28", "O 163 (Ga2Zn) 3.47 -0.31 0.18", "In 14 (5 O) 3.87 -0.08 -0.06", "O 108 (In2Zn) 3.93 -0.35 -0.09", "Ga 41 (5 O) 3.94 -0.33 -0.12"]}, "initial-state_shifts_in_r²SCAN_of_the_cell's_95_O": {"mean_change_from_the_perfect_film_of_the_14_within_4_Å_eV": -0.22, "greatest_eV": {"here": 0.68, "at_the_same_sites_in_the_perfect_film": 0.8}, "number_over_+0.8_eV": {"here": 0, "at_the_same_sites_in_the_perfect_film": 1}}, "rough_addition_to_the_shifts_beside_the_defect_if_it_were_alone,_with_no_background_or_free_carriers,_as_a_point_charge_in_the_film's_calculated_static_permittivity_eV": -0.24, "mean_seconds_for_one_hole_on_16_vCPUs,_with_the_last_two_starting_from_r²SCAN's_orbitals": {"the start in PBEsol": 246, "r²SCAN": 423, "LAK": 504, "HSE06": 2901}, "run_times": ["r²SCAN ground state, with core levels and field gradients, in VASP, 2 runs (168 atoms): 498 to 1,280 s each on 16 vCPUs (AMD EPYC, Intel Xeon).", "single points with a core hole in r²SCAN, then LAK, then HSE06, in VASP, 4 runs (168 atoms): 3,328 to 4,931 s each on 16 vCPUs (AMD EPYC).", "LAK ground state, with core levels and field gradients, in VASP (168 atoms): 749 s on 16 vCPUs (AMD EPYC).", "HSE06 ground state, with core levels and field gradients, in VASP (168 atoms): 3,736 s on 16 vCPUs (Intel Xeon)."]}